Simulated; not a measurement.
{"formula": "Li2O2", "space_group": "C2/m", "property": "Seebeck coefficient against doping and temperature", "of": {"carriers": "holes"}, "method": {"name": "Boltzmann equation at a constant relaxation time, on r²SCAN's bands with spin–orbit coupling", "program": "The DFT code and BoltzTraP2 26.3.1", "known_error": "In our only tests with gaps over 1 eV in r²SCAN, on three oxides and TiCoSb, whose gaps reach 2.2 eV, it fell short of all 14 measured coefficients, typically by a third."}, "notes": ["BoltzTraP2 interpolated the bands from 683 k-points that symmetry leaves distinct, and misses further points near the edges by about 1 meV.", "Each mass is that of one parabolic band with as many holes and the same conductivity or Seebeck coefficient.", "The values without an axis are for grains of all orientations side by side. In so low a symmetry the axes are the conductivity's principal ones, which are found anew at each doping and temperature.", "While one sign of carrier conducts, the coefficient depends on how the relaxation time changes with energy, and not on its length. The second set of values has scattering in proportion to the density of states, which in doped crystals missed measurements by more, nearly always falling short, and sometimes had the wrong sign.", "Doping only moves the Fermi level in the static crystal's bands, which is crude at 10²¹ per cm³. Phonon drag and polarons are left out, and whether the crystal can be so doped or so heated isn't calculated.", "The remaining notes are on the crystal's structure and ground state.", "The gap in r²SCAN is typically 20 to 30% too narrow, by our tests."], "caution": "Some of these results are doubtful; see the notes after them.", "values": {"net_doping_per_cm3": [1e+18, 1e+19, 1e+20, 1e+21], "seebeck_coefficient_microvolt_per_K": {"300 K": [674, 476, 281, 115], "600 K": [786, 588, 392, 211], "900 K": [856, 658, 460, 270]}, "seebeck_coefficient_with_scattering_by_density_of_states_microvolt_per_K": {"300 K": [623, 425, 232, 69], "600 K": [710, 512, 315, 130], "900 K": [768, 570, 373, 183]}, "seebeck_coefficient_by_axis_microvolt_per_K": {"best conducting": {"300 K": [673, 475, 280, 114], "600 K": [784, 586, 389, 209], "900 K": [855, 657, 460, 270]}, "second": {"300 K": [674, 476, 281, 112], "600 K": [772, 574, 377, 192], "900 K": [831, 632, 435, 243]}, "third": {"300 K": [691, 493, 299, 144], "600 K": [861, 663, 467, 286], "900 K": [921, 722, 524, 326]}}, "conductivity_over_relaxation_time_1e18_per_ohm_m_s": {"300 K": [0.011, 0.11, 1.1, 10], "600 K": [0.0099, 0.099, 0.99, 9.6], "900 K": [0.009, 0.09, 0.9, 8.8]}, "conductivity_over_relaxation_time_by_axis_1e18_per_ohm_m_s": {"best conducting": {"300 K": [0.021, 0.21, 2.1, 20], "600 K": [0.019, 0.19, 1.9, 18], "900 K": [0.017, 0.17, 1.7, 17]}, "second": {"300 K": [0.0093, 0.093, 0.93, 8.9], "600 K": [0.0083, 0.083, 0.82, 7.8], "900 K": [0.0069, 0.069, 0.69, 6.5]}, "third": {"300 K": [0.0016, 0.016, 0.17, 1.8], "600 K": [0.0022, 0.022, 0.22, 2.5], "900 K": [0.0028, 0.028, 0.29, 3.0]}}, "fermi_level_below_the_valence_band_top_eV": {"300 K": [-0.14, -0.08, -0.02, 0.08], "600 K": [-0.34, -0.22, -0.1, 0.04], "900 K": [-0.56, -0.38, -0.2, -0.01]}, "conductivity_mass_in_electron_masses": {"300 K": [2.7, 2.7, 2.7, 2.8], "600 K": [2.9, 2.9, 2.9, 2.9], "900 K": [3.1, 3.1, 3.1, 3.2]}, "seebeck_mass_in_electron_masses": {"300 K": [4.1, 4.1, 4.1, 4.3], "600 K": [4.8, 4.8, 4.9, 5.3], "900 K": [5.5, 5.5, 5.5, 5.7]}, "highest_power_factor_over_relaxation_time_1e10_W_per_m_K2_s": {"300 K": 13, "600 K": 43, "900 K": 64}, "doping_at_that_power_factor_per_cm3": {"300 K": 1e+21, "600 K": 1e+21, "900 K": 1e+21}, "seebeck_coefficient_at_that_power_factor_microvolt_per_K": {"300 K": 115, "600 K": 211, "900 K": 270}, "gap_of_these_bands_eV": 3.28}, "structure": {"cell": {"a": 5.631, "b": 3.473, "c": 3.885, "beta": 112.48}, "sites": [["Li", "4i", 0.2167, 0, 0.2509], ["O", "4i", 0.1133, 0, 0.6837]], "relaxed_in": "r²SCAN", "starting_structure": "a calculated one from the Alexandria database"}, "ground_state": {"method": "r²SCAN", "program": "dft", "energy_above_hull_meV_per_atom": 22, "magnetic_order": "none"}, "notes_on_the_results": {"notes": ["The bands have a gap of 3.28 eV, against a gap of 3.28 eV without spin–orbit coupling.", "Within 0.3 eV of their top, the valence bands have maxima at the zone-boundary point k = (1, 0, 0) (one valley) and at a point near k = (1, 0.27, −0.5) (2 valleys, 0.17 eV lower). Here k is in the reciprocal axes of the conventional cell. Valleys with a barrier of under 15 meV between them count as one.", "The highest power factor is sought among the dopings of 10¹⁷ to 10²¹ per cm³ that give the coefficient the carriers' own sign, and leave the Fermi level within 0.5 eV of the gap. At 300, 600 and 900 K it is still rising at one of those limits.", "The remaining notes are on the crystal's structure and ground state.", "The crystal lies 22 meV per atom above another structure of this formula, one from the Materials Project in space group P6_3/mmc."]}, "run_times": {"this_property": ["r²SCAN+SOC single point with band energies, 2 runs (4 atoms, 245 k-points): 5 s (bands at 301 k-points) and 6 s (bands at 300 k-points) on 16 vCPUs (AMD EPYC).", "r²SCAN+SOC single point with band energies (4 atoms, 245 k-points, bands at 122 k-points): 9 s on 4 vCPUs (AMD EPYC).", "BoltzTraP2, band interpolation and Boltzmann transport (4 atoms, 3 bands, 683 irreducible k-points): 20 s on 4 vCPUs (AMD EPYC).", "BoltzTraP2, band interpolation and search for valleys (4 atoms, 3 bands, 683 irreducible k-points): 26 s on 4 vCPUs (AMD EPYC).", "Together these used 6.6 vCPU-minutes."]}}